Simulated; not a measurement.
{"formula": "Ti4Ni5Cu", "space_group": "P4/mmm", "property": "optical response and colour of a metal", "method": {"name": "r²SCAN", "program": "dft", "known_error": "In our tests on 21 metals, its reflectance near 633 nm missed the measured one by 4 percentage points in the median, but by 19 to 28 in copper, TiN and AuAl₂, and in an earlier test by 38 in VN."}, "notes": ["The spectrum is that of independent particles, without local fields or spin–orbit coupling. The free electrons' damping isn't calculated, but taken as 0.1 eV. The transitions between bands are smeared by 0.1 eV, and their lifetimes, which would smooth peaks and dips, are left out.", "A reflectance is a flat surface's at normal incidence, and the colour is that of its mirror reflection in daylight. They and ε are means over polarisations. The film is free-standing and has that mean ε, and the sunlight is AM1.5G. The sphere is far smaller than the wavelength, and a value for a range is a mean over photon energy. The dip is the lowest clear local minimum from 390 to 750 nm, and its place is only rough.", "The lowest plasmon is taken as the first energy at which ε₁ rises through zero with an ε₂ under 2, or under 5 if that zero is sharp. The strongest peak of energy loss can lie far higher. Over 8 eV ε₁ often grazes zero, so the plasmon can be many eV wide, and another zero could have counted. Its energy hasn't been tested against measurement."], "values": {"unscreened_plasma_energy_of_free_electrons_eV": 4.13, "least_unscreened_plasma_energy_over_polarisations_eV": 2.63, "polarisation_of_plasmon_and_onset": "across c", "lowest_plasmon_eV": 14.99, "interband_onset_eV": null, "reflectance_percent": {"450 nm": 52, "550 nm": 46, "633 nm": 44, "650 nm": 44}, "permittivity_at_633_nm": {"ε1": 5.5, "ε2": 15}, "dip_in_reflectance": {"wavelength_nm": 660, "reflectance_percent": 44}, "interband_ε2": {"0.5 eV": 115, "0.75 eV": 49, "1 eV": 26, "1.25 eV": 19, "1.5 eV": 18, "2 eV": 15, "3 eV": 22, "5 eV": 9.2}, "colour_CIELAB": {"L*": 74, "a*": -1, "b*": -6, "C*": 6}, "sunlight_absorbed_by_an_opaque_piece_percent": 42, "daylight_through_a_10_nm_film_percent": 25, "width_of_hyperbolic_range_eV": 0.0, "absorption_of_a_small_sphere_in_water_um2_per_um3": {"400 to 700 nm": 11, "700 to 1350 nm": 7.1}, "mean_interband_ε2_from_800_to_2500_nm": 39}, "structure": {"cell": {"a": 3.01, "c": 14.145}, "sites": [["Ti", "2g", 0, 0, 0.1041], ["Ti", "2g", 0, 0, 0.314], ["Ni", "1c", 0.5, 0.5, 0], ["Ni", "2h", 0.5, 0.5, 0.2132], ["Ni", "2h", 0.5, 0.5, 0.409], ["Cu", "1b", 0, 0, 0.5]], "relaxed_in": "r²SCAN", "starting_structure": "a calculated one from the Alexandria database"}, "ground_state": {"method": "r²SCAN", "program": "dft", "energy_above_hull_meV_per_atom": 79, "magnetic_order": "none"}, "notes_on_the_results": {"notes": ["The free electrons' plasma energy is 4.13 eV (4.7 across c and 2.6 along c). The plasmon is given for light polarised across c, where the crystal conducts best. That polarisation's ε₁ first rises through zero at 1.74 eV, but with an ε₂ of 13 that is too damped to count as a plasmon. The lowest zero that is sharp, or has little loss, is the plasmon at 14.99 eV.", "Up to 8 eV, the mean ε₂ of the transitions between bands has local peaks of 23 at 2.8 eV and 4.3 at 6.9 eV. For light polarised across c, the ε₂ of the transitions between bands is already over 1 at 0.3 eV, the lowest energy that is looked at, so no onset is given. A clear window, in which it stays under 1 just above the plasmon, is looked for only where the plasmon lies under 5 eV.", "At 633 nm, depending on the polarisation, it reflects 43% across c and 45% along c, a contrast of 2 points.", "Between 0.5 and 5 eV, a small sphere of it in water absorbs with its most prominent peak at 1.74 eV, where its cross-section for each volume is 12 μm² per μm³ and ε is 0.07 + 13i for the polarisation that absorbs most. By 5 eV that cross-section has risen further, to 44. The sphere's plasmon needs ε₁ near −3.5 and a small ε₂.", "From 2.95 eV to 3.20 eV, ε₁ is negative for one polarisation and positive for another, and that is the widest of several such stretches. But to count as hyperbolic it has to be larger in size than ε₂ in both, and no such range is 0.05 eV wide. Within that stretch it comes nearest at 3.02 eV, where ε is 1.4 + 22i across c and −1.3 + 22i along c."]}, "run_times": {"this_property": ["r²SCAN single point with independent-particle optics (10 atoms, 484 k-points, 242-point k-mesh for the optics, 168 bands, k·p interpolation between the k-points): 1.8 min on 4 vCPUs (AMD EPYC)."]}}